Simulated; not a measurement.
{"formula": "PdNpBr6", "space_group": "C2/m", "property": "Bader charges", "method": {"name": "r²SCAN+rVV10, with Bader's analysis of the density", "program": "our DFT code", "known_error": "In our tests on over 100 crystals, our DFT code's and VASP's mean charges of an element differed by 0.01 e in the median, and by about 0.3 e at most, in perchlorates, where our DFT code's match a calculation with all the electrons."}, "notes": ["Sites are numbered by element in the order of the structure's list, and are given only where an element's atoms differ by 0.05 e or more.", "A Bader charge is not an oxidation state: in a salt it's usually smaller, and in an alloy it also counts how the atoms share the space.", "Our own script averages the atoms' charges, and gives any maximum of the density on a bond between two like atoms of a non-metal or metalloid to those atoms.", "The values leave out spin–orbit coupling.", "The remaining notes are on the crystal's structure and ground state.", "A partly filled 5f shell has several states in r²SCAN, and a calculation can end in one that is up to 0.1 eV per atom above the lowest, with another gap and another ranking of the magnetic orders.", "The ground state's moments on neptunium are the spins alone, without the orbital moments that spin–orbit coupling brings. The real moments on neptunium, and their order, may be quite different, or they may vanish.", "r²SCAN puts the filled 5f levels of neptunium too high and the empty ones too low, so the real gap may be much wider than r²SCAN's, as it was by 1.5 to 2 eV in our tests of three dioxides.", "r²SCAN+rVV10 can choose the wrong magnetic order, or give one to a crystal that really has none."], "structure": {"cell": {"a": 6.981, "b": 11.13, "c": 7.602, "beta": 122.19}, "sites": [["Pd", "2a", 0, 0, 0], ["Np", "2c", 0, 0, 0.5], ["Br", "4i", 0.4527, 0, 0.7295], ["Br", "8j", -0.0114, 0.1648, 0.7753]], "relaxed_in": "r²SCAN+rVV10", "starting_structure": "a calculated one from the Alexandria database"}, "values": {"mean_charges_e": {"Pd": 0.51, "Np": 2.1, "Br": -0.44}, "charges_of_unlike_sites_e": {"Br1": -0.52, "Br2": -0.39}, "mean_basin_volumes_Å3": {"Pd": 18.3, "Np": 19.7, "Br": 35.2}}, "ground_state": {"method": "r²SCAN+rVV10", "program": "our DFT code", "energy_above_hull_meV_per_atom": 22, "magnetic_order": "antiferromagnetic"}, "run_times": {"this_property": ["Our DFT code, r²SCAN+rVV10 single point with Bader charges (16 atoms, 96 k-points, spin-polarised): 89 s on 16 vCPUs (Intel Xeon)."]}}